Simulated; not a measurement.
{"formula": "CaCu4Ga", "space_group": "Cmmm", "property": "electric field gradients and quadrupole couplings", "method": {"name": "r²SCAN", "program": "dft", "known_error": "In our tests on 74 crystals, 83 quadrupole couplings of various elements lay typically 10% from the measured ones, and within 25% four times in five, though small ones can be far off."}, "notes": ["The gradients are for atoms at rest. Vzz is the tensor's principal value of largest size. A coupling is the size of eQVzz/h, for the isotope's tabulated quadrupole moment Q (Stone, IAEA, INDC(NDS)-0833, 2021). A site's number counts its element's sites in the structure's order."], "caution": "Some of these results are doubtful; see the notes after them.", "values": {"sites": {"Ca": {"Vzz_1e21_V_per_m2": 2.33, "asymmetry": 0.11, "isotope": "43Ca", "quadrupole_coupling_size_MHz": 2.3, "highest_NQR_line_MHz": 0.491}, "Cu1": {"Vzz_1e21_V_per_m2": 3.66, "asymmetry": 0.03, "Vzz_axis": "at 88° to its shortest bond (to Cu)", "isotope": "63Cu", "quadrupole_coupling_size_MHz": 19.5, "highest_NQR_line_MHz": 9.75}, "Cu2": {"Vzz_1e21_V_per_m2": -2.46, "asymmetry": 0.17, "Vzz_axis": "along c", "isotope": "63Cu", "quadrupole_coupling_size_MHz": 13.1, "highest_NQR_line_MHz": 6.59}, "Ga": {"Vzz_1e21_V_per_m2": 3.72, "asymmetry": 0.13, "isotope": "69Ga", "quadrupole_coupling_size_MHz": 15.4, "highest_NQR_line_MHz": 7.72}}}, "structure": {"cell": {"a": 5.139, "b": 8.793, "c": 4.052}, "sites": [["Ca", "2a", 0, 0, 0], ["Cu", "4f", 0.25, 0.25, 0.5], ["Cu", "4i", 0, 0.3333, 0], ["Ga", "2c", 0.5, 0, 0.5]], "relaxed_in": "r²SCAN", "starting_structure": "a guess, made by putting other elements into another crystal's structure, and relaxing or resizing it with learned potentials"}, "ground_state": {"method": "r²SCAN", "program": "dft", "energy_above_hull_meV_per_atom": 0, "magnetic_order": "none"}, "notes_on_the_results": {"notes": ["By Löwdin's projections, Cu1's d orbitals hold 9.76 electrons, and dxy + dx²−y² − (dxz + dyz)/2 − dz² is −0.02, with z along the axis of Vzz; Cu2's d orbitals hold 9.75 electrons, and dxy + dx²−y² − (dxz + dyz)/2 − dz² is +0.04, with z along the axis of Vzz. These counts move charge from anions to cations, so they compare only between sites with like neighbours, and to about 0.03 electron. A positive imbalance makes Vzz more positive, but uneven p orbitals, which aren't counted, often outweigh it.", "At Ca and Ga, a coarser mesh of k-points may change the gradient by up to a quarter, or by 0.04 × 10²¹ V/m² where it is small."]}, "run_times": {"this_property": ["r²SCAN single point with electric field gradients (6 atoms, 4,352 k-points): 21 s on 16 vCPUs (AMD EPYC).", "r²SCAN single point with electric field gradients (6 atoms, 2,048 k-points): 51 s on 4 vCPUs (AMD EPYC).", "r²SCAN single point (6 atoms, 1,000 k-points): 26 s on 4 vCPUs (AMD EPYC).", "Together these used 11 vCPU-minutes."]}}